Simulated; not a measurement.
{"formula": "MnAl2TeO8", "space_group": "Cmmm", "property": "infrared spectrum", "method": {"name": "r²SCAN+U (U = 1.7 eV on Mn), from the harmonic vibrations at Γ and the Born charges, with those charges from Berry phases, and with the electronic permittivity in HSE06", "program": "dft", "known_error": "In our tests of r²SCAN on 200 measured infrared and Raman lines of 41 crystals, half of the frequencies were within 1.6% and nine in ten within 7%, soft ones worst, but no intensity was compared with a measurement; none of those tests was on a magnet."}, "notes": ["In our tests HSE06's electronic permittivity was 5% below the measured one in MnO, and 7 to 25% below PBEsol+U's in four oxides.", "By symmetry, the optical modes are 5Ag + 3B1g + 4B2g + 3B3g, seen in Raman spectra alone; 6B1u + 6B2u + 5B3u, seen in infrared spectra alone; and Au, seen in neither.", "Only a few kinds of bond are examined in naming a mode's motion, so it may also stretch others.", "The magnetic order has less symmetry than the atoms, and the modes are averaged over its domains, so any splitting that it causes is left out.", "The lines are at their harmonic, transverse frequencies. Stability away from Γ wasn't calculated. Intensities are areas, averaged over directions and for a mole of the formula as it's written. A relative one has the largest as 100, and is null where symmetry forbids the line. Brackets give the direction of the field that is absorbed. Only the main shares of the kinetic energy are given.", "The values leave out spin–orbit coupling.", "The remaining notes are on the crystal's structure and ground state.", "In our tests on oxides, the gap in r²SCAN with a U missed measured ones by 0.5 eV on average, and was about as often too wide as too narrow.", "r²SCAN+U can choose the wrong magnetic order, or give one to a crystal that really has none."], "values": {"infrared_active_lines": 17, "strongest_line_cm-1": 503, "its_intensity_km_per_mol": 3374, "total_intensity_km_per_mol": 11681, "highest_polar_longitudinal_frequency_cm-1": 875, "lines": [{"frequency_cm-1": 164, "symmetry": "B1g", "relative_intensity": null, "raman_active": true, "kinetic_energy": "O 100%"}, {"frequency_cm-1": 212, "symmetry": "B2u (∥ b)", "relative_intensity": 0, "raman_active": false, "kinetic_energy": "Te 48%, Mn 42%"}, {"frequency_cm-1": 257, "symmetry": "B1u (∥ c)", "relative_intensity": 5, "raman_active": false, "kinetic_energy": "Al 42%, Te 29%, O 21%"}, {"frequency_cm-1": 259, "symmetry": "B3u (∥ a)", "relative_intensity": 0, "raman_active": false, "kinetic_energy": "Te 46%, Mn 38%"}, {"frequency_cm-1": 293, "symmetry": "B3g", "relative_intensity": null, "raman_active": true, "kinetic_energy": "Al 99%", "motion": "stretches Al–O"}, {"frequency_cm-1": 315, "symmetry": "B2g", "relative_intensity": null, "raman_active": true, "kinetic_energy": "O 54%, Al 46%"}, {"frequency_cm-1": 334, "symmetry": "B2u (∥ b)", "relative_intensity": 24, "raman_active": false, "kinetic_energy": "O 74%, Al 26%"}, {"frequency_cm-1": 336, "symmetry": "B2g", "relative_intensity": null, "raman_active": true, "kinetic_energy": "O 59%, Al 41%"}, {"frequency_cm-1": 349, "symmetry": "B3u (∥ a)", "relative_intensity": 34, "raman_active": false, "kinetic_energy": "O 71%, Al 21%"}, {"frequency_cm-1": 351, "symmetry": "B1g", "relative_intensity": null, "raman_active": true, "kinetic_energy": "O 100%"}, {"frequency_cm-1": 354, "symmetry": "Au", "relative_intensity": null, "raman_active": false, "kinetic_energy": "O 100%"}, {"frequency_cm-1": 362, "symmetry": "B2u (∥ b)", "relative_intensity": 34, "raman_active": false, "kinetic_energy": "O 55%, Al 45%"}, {"frequency_cm-1": 372, "symmetry": "B2u (∥ b)", "relative_intensity": 1, "raman_active": false, "kinetic_energy": "O 52%, Mn 27%"}, {"frequency_cm-1": 427, "symmetry": "B1u (∥ c)", "relative_intensity": 0, "raman_active": false, "kinetic_energy": "Mn 61%, Te 23%, O 15%"}, {"frequency_cm-1": 456, "symmetry": "B1g", "relative_intensity": null, "raman_active": true, "kinetic_energy": "O 100%"}, {"frequency_cm-1": 480, "symmetry": "B2g", "relative_intensity": null, "raman_active": true, "kinetic_energy": "O 96%", "motion": "stretches Al–O"}, {"frequency_cm-1": 493, "symmetry": "B3u (∥ a)", "relative_intensity": 11, "raman_active": false, "kinetic_energy": "Mn 40%, Al 33%, O 19%", "motion": "stretches Mn–O"}, {"frequency_cm-1": 503, "symmetry": "B1u (∥ c)", "relative_intensity": 100, "raman_active": false, "kinetic_energy": "O 74%, Al 17%", "motion": "stretches Mn–O and Al–O"}, {"frequency_cm-1": 509, "symmetry": "Ag", "relative_intensity": null, "raman_active": true, "kinetic_energy": "Al 77%, O 23%", "motion": "stretches Al–O"}, {"frequency_cm-1": 531, "symmetry": "B3g", "relative_intensity": null, "raman_active": true, "kinetic_energy": "O 99%", "motion": "stretches Mn–O"}, {"frequency_cm-1": 560, "symmetry": "B3u (∥ a)", "relative_intensity": 49, "raman_active": false, "kinetic_energy": "O 71%, Al 25%", "motion": "stretches Al–O and Mn–O"}, {"frequency_cm-1": 581, "symmetry": "B2u (∥ b)", "relative_intensity": 2, "raman_active": false, "kinetic_energy": "O 90%", "motion": "stretches Mn–O"}, {"frequency_cm-1": 600, "symmetry": "B2g", "relative_intensity": null, "raman_active": true, "kinetic_energy": "O 91%", "motion": "stretches Al–O"}, {"frequency_cm-1": 606, "symmetry": "B1u (∥ c)", "relative_intensity": 7, "raman_active": false, "kinetic_energy": "O 76%, Al 22%", "motion": "stretches Al–O"}, {"frequency_cm-1": 638, "symmetry": "B3g", "relative_intensity": null, "raman_active": true, "kinetic_energy": "O 100%"}, {"frequency_cm-1": 639, "symmetry": "Ag", "relative_intensity": null, "raman_active": true, "kinetic_energy": "O 93%", "motion": "stretches Mn–O"}, {"frequency_cm-1": 643, "symmetry": "B1u (∥ c)", "relative_intensity": 10, "raman_active": false, "kinetic_energy": "O 87%", "motion": "stretches Al–O"}, {"frequency_cm-1": 657, "symmetry": "B3u (∥ a)", "relative_intensity": 48, "raman_active": false, "kinetic_energy": "O 90%", "motion": "stretches Al–O"}, {"frequency_cm-1": 687, "symmetry": "B2u (∥ b)", "relative_intensity": 20, "raman_active": false, "kinetic_energy": "O 84%"}, {"frequency_cm-1": 721, "symmetry": "Ag", "relative_intensity": null, "raman_active": true, "kinetic_energy": "O 89%"}, {"frequency_cm-1": 749, "symmetry": "B1u (∥ c)", "relative_intensity": 0, "raman_active": false, "kinetic_energy": "O 92%", "motion": "stretches Al–O"}, {"frequency_cm-1": 774, "symmetry": "Ag", "relative_intensity": null, "raman_active": true, "kinetic_energy": "O 96%", "motion": "stretches Al–O and Mn–O"}, {"frequency_cm-1": 818, "symmetry": "Ag", "relative_intensity": null, "raman_active": true, "kinetic_energy": "O 100%"}]}, "structure": {"cell": {"a": 6.172, "b": 6.412, "c": 5.829}, "sites": [["Mn", "2a", 0, 0, 0], ["Al", "4l", 0, 0.5, 0.2395], ["Te", "2d", 0, 0, 0.5], ["O", "4g", 0.3037, 0, 0], ["O", "4h", 0.3097, 0, 0.5], ["O", "8n", 0, 0.1951, 0.2498]], "relaxed_in": "r²SCAN+U (U = 1.7 eV on Mn)", "starting_structure": "a calculated one from the Alexandria database"}, "ground_state": {"method": "r²SCAN+U", "program": "dft", "energy_above_hull_meV_per_atom": 40, "magnetic_order": "antiferromagnetic"}, "notes_on_the_results": {"notes": ["The Born charges, as means over directions and each element's atoms, are 4.02 for Mn, 3.59 for Al, 5.22 for Te and −2.05 for O. A line's dipole needn't follow from the mean Born charges, since their principal values run from 2.42 to 4.92 for Mn, from 3.30 to 7.27 for Te and from −3.95 to −1.01 for O."]}, "run_times": {"this_property": ["r²SCAN+U finite-difference Γ-point phonons with their ground state (24 atoms, 72 k-points, spin-polarised): 4.2 min on 16 vCPUs (AMD EPYC).", "r²SCAN+U single point with Berry-phase polarisation, 22 runs (24 atoms, 112 k-points, spin-polarised): 9 to 30 s each on 16 vCPUs (AMD EPYC), summing to 9.2 min.", "HSE06 single point (24 atoms, 24 k-points, spin-polarised): 24 s on 16 vCPUs (AMD EPYC).", "HSE06 DFPT permittivity and Born charges with their ground state (24 atoms, 24 k-points, further k-points of its own for the field's response, spin-polarised): 5.8 min on 32 vCPUs (AMD EPYC).", "Together these used 6.8 vCPU-hours."]}}